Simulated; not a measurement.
{"formula": "C10H12ClNO", "space_group": "P-1", "property": "band gap", "method": {"name": "HSE06, without phonons or spin–orbit coupling, but for the values that name the coupling", "program": "dft", "known_error": "In our tests on crystals of molecules or rare-gas atoms, HSE06's gap was 2 to 4.6 eV narrower than our G₀W₀'s and 3.8 narrower than one measured band gap, though 0.3 above one edge of absorption."}, "notes": ["Coordinates of k are in the reciprocal axes of the conventional cell."], "structure": {"cell": {"a": 4.671, "b": 9.923, "c": 10.802, "alpha": 68.63, "beta": 87.86, "gamma": 80.13}, "sites": [["C", "2i", 0.0044, 0.0883, 0.1316], ["C", "2i", 0.0367, 0.6721, 0.5336], ["C", "2i", 0.0372, 0.9061, 0.3514], ["C", "2i", 0.142, 0.9541, 0.2222], ["C", "2i", 0.1997, 1.0107, 0.6132], ["C", "2i", 0.2317, 0.5453, 0.6367], ["C", "2i", 0.2324, 0.8264, 0.8346], ["C", "2i", 0.3342, 0.8788, 0.7056], ["C", "2i", 0.3719, 0.6805, 0.9317], ["C", "2i", 0.3923, 0.8633, 0.1831], ["H", "2i", 0.0847, 0.1268, 0.031], ["H", "2i", 0.2377, 0.597, 0.9424], ["H", "2i", 0.2735, 0.0495, 0.5122], ["H", "2i", 0.3272, 0.466, 0.5921], ["H", "2i", 0.3999, 0.7579, 0.4599], ["H", "2i", 0.3653, 0.7482, 0.2184], ["H", "2i", 0.4054, 0.5817, 0.6739], ["H", "2i", 0.4103, 0.9023, 0.0753], ["H", "2i", 0.4017, 0.1331, 0.7742], ["H", "2i", 0.5843, 0.6443, 0.8981], ["H", "2i", 0.5203, 0.8149, 0.6777], ["H", "2i", 0.5984, 0.3167, -0.0304], ["O", "2i", 0.2277, 0.3237, 0.4718], ["N", "2i", 0.1789, 0.7738, 0.4488], ["Cl", "2i", 0.028, 0.4509, 0.7742]], "relaxed_in": "r²SCAN+rVV10", "starting_structure": "a measured one from the Crystallography Open Database"}, "values": {"band_gap_eV": 4.41, "gap_type": "indirect", "valence_top_at": "zone-boundary point k = (0.5, 0.5, 0.5)", "conduction_bottom_at": "zone-boundary point k = (0, 0.5, 0.5)", "least_direct_gap_eV": 4.65, "least_direct_gap_at": "zone-boundary point k = (0, 0.5, 0.5)", "band_gap_with_spin_orbit_eV": 4.41}, "ground_state": {"method": "r²SCAN+rVV10", "program": "dft", "energy_above_hull_meV_per_atom": 180, "band_gap_eV": 3.61, "magnetic_order": "none"}, "notes_on_the_results": {"notes": ["Spin–orbit coupling doesn't change the gap in r²SCAN on this structure, and so is taken not to change HSE06's.", "The remaining notes are on the crystal's structure and ground state.", "Its volume ends 10% smaller than in the measured structure from which it began. The calculation leaves out thermal and zero-point expansion."]}, "run_times": {"this_property": ["HSE06 single point with band energies (50 atoms, 16 k-points, bands at 5 k-points): 27 s on 16 vCPUs (AMD EPYC).", "r²SCAN single point, 2 runs (50 atoms): 7 s (24 k-points) and 16 s (96 k-points) on 16 vCPUs (AMD EPYC).", "r²SCAN single point with band energies, 2 runs (50 atoms, 24 k-points): 13 s (bands at 23 k-points) and 15 s (bands at 69 k-points) on 16 vCPUs (AMD EPYC).", "r²SCAN+SOC single point with band energies (50 atoms, 24 k-points, with a search for the band edges over many further k-points): 20 s on 16 vCPUs (AMD EPYC).", "Together these used 26 vCPU-minutes.", "Of these, the runs added for a study of the band edges with spin–orbit coupling (methods run: r²SCAN, r²SCAN+SOC) used 19 vCPU-minutes.", "A calculation may also rest on runs that weren't added for it."]}}